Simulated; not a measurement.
{"formula": "KNaIrF6", "space_group": "P312", "property": "Mössbauer parameters", "of": {"nucleus": "193Ir"}, "method": {"name": "r²SCAN", "program": "dft", "known_error": "These runs use the DFT code's usual PAW data, as the ground state did."}, "notes": ["The hyperfine field rests on the calculated magnetic order, leaves out its orbital and dipolar parts, which can be as large, and isn't given as a value. It has hardly been tested at this nucleus, and may be several times off.", "Spin–orbit coupling is left out, which can move the gradients at and beside Ir. In our tests it moved some heavy elements' by next to nothing, and Bi's in Bi₂Se₃ by over half.", "The gradients are those of the magnetic state, whose order, uneven filling of the orbitals or slight distortion can give a site a gradient or an asymmetry that the structure's symmetry forbids.", "The gradient at Ir depends on how its open d shell is filled, which spin–orbit coupling, left out here, can change. In our tests on four salts of Fe with nearly degenerate d orbitals, the splittings were mostly 1.6 to 3 times too large.", "The remaining notes are on the crystal's structure and ground state.", "The magnetic orders were compared without spin–orbit coupling, which is strong on Ir, and can change which is lowest.", "r²SCAN can choose the wrong magnetic order, or give one to a crystal that really has none."], "caution": "The crystal's structure or ground state is in some doubt; see the notes after the results.", "structure": {"cell": {"a": 5.664, "c": 5.499}, "sites": [["K", "1a", 0, 0, 0], ["Na", "1d", "1/3", "2/3", 0.5], ["Ir", "1f", "2/3", "1/3", 0.5], ["F", "6l", 0.3858, 0.046, 0.6995]], "relaxed_in": "r²SCAN", "starting_structure": "a calculated one from the Alexandria database"}, "values": {"sites": {"Ir": {"isomer_shift_mm_per_s": -1.66, "quadrupole_splitting_mm_per_s": 7.01, "Vzz_1e21_V_per_m2": 45.5, "asymmetry": 0, "Vzz_axis": "along c", "contact_hyperfine_field_T": null}}}, "ground_state": {"method": "r²SCAN", "program": "dft", "energy_above_hull_meV_per_atom": 22, "magnetic_order": "ferromagnetic", "kind_of_order_is_decided_in_this_method": false}, "notes_on_the_results": {"notes": ["The parameters are for atoms at rest. Velocities are for the γ ray of 73 keV. The splitting has the sign of eQVzz, for the ground level's tabulated quadrupole moment Q of +751 mb (Stone, IAEA, INDC(NDS)-0833, 2021).", "At Ir the calculation gives a contact hyperfine field of −42.2 T, counted as positive along the crystal's net spin moment.", "By Löwdin's projections in the DFT code, Ir's d orbitals hold 6.70 electrons, and dxy + dx²−y² − (dxz + dyz)/2 − dz² is +0.53, with z along the axis of Vzz. These counts move charge from anions to cations, so they compare only between sites with like neighbours, and to about 0.03 electron. A positive imbalance makes Vzz more positive, but uneven p orbitals, which aren't counted, often outweigh it.", "The isomer shift is against Ir metal, from the density at the nucleus by a straight line that is fitted to the measured shifts of 7 sites. So few sites make the known error itself unsure, and five of them are complex ions, which we calculated in salts of our own choice.", "The remaining notes are on the crystal's structure and ground state.", "The magnetic order is undecided, since the lowest states are too close to rank with confidence.", "The gap depends on the order: in r²SCAN and on the same k-points, another state, with opposed spins and no net moment, has a gap that is 0.09 eV wider.", "Without a U, the gap in r²SCAN of a compound with moments on an open d shell can be several times too narrow.", "We don't give the band gap with spin–orbit coupling, which is in doubt."]}, "run_times": {"this_property": ["r²SCAN single point with electric field gradients (9 atoms, 384 k-points, spin-polarised): 2.4 min on 4 vCPUs (Intel Xeon).", "r²SCAN single point (9 atoms, 384 k-points, spin-polarised): 1.8 min on 4 vCPUs (Intel Xeon).", "Together these used 17 vCPU-minutes."]}}